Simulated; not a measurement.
{"formula": "Ba2YWO6", "space_group": "C2/m", "property": "surface energy and band edges", "of": {"face": "(1 1 0)", "termination": "half a plane of Y, with BaO2 at 1.24 Å beneath it as cut"}, "method": {"name": "r²SCAN+U (U = 3 eV on W) on a slab", "program": "dft"}, "notes": ["The cut leaves half of one plane on each side, and a face that ends in a whole plane can have very different values.", "The cut breaks 19.5 Ba–O (2.89 to 3.10 Å) and 9.8 Y–O (2.23 to 2.25 Å) bonds per nm², for the two new faces together.", "In the slab, the orbitals that have a U started from the crystal's own filling. The free atoms were slightly shaken. The outer ions' other fillings weren't searched, and one may lie lower.", "The slab is bare and stoichiometric. A learned potential (PET-OMat) chose its cut and starting positions, from which r²SCAN+U relaxed it.", "The values leave out spin–orbit coupling.", "The remaining notes are on the crystal's structure and ground state.", "The gap in r²SCAN+U may be too narrow, but a U on Mo or W can also open a gap in a crystal that is really a metal.", "The magnetic orders were compared without spin–orbit coupling, which is strong on W, and can change which is lowest.", "r²SCAN+U can choose the wrong magnetic order, or give one to a crystal that really has none.", "A U can give moments to a compound with one d electron that really has none, as it does the metal SrVO₃, and VO₂, whose ions really pair."], "caution": "Some of these results are doubtful; see the notes after them.", "values": {"surface_energy_J_per_m2": null, "ionisation_energy_eV": null, "electron_affinity_eV": null}, "structure": {"cell": {"a": 8.467, "b": 8.5, "c": 5.923, "beta": 135.49}, "sites": [["Ba", "4g", 0, 0.2512, 0], ["Y", "2c", 0, 0, 0.5], ["W", "2d", 0, 0.5, 0.5], ["O", "4h", 0, 0.2623, 0.5], ["O", "4i", 0.2496, 0, 0.04], ["O", "4i", 0.2832, 0, 0.5416]], "relaxed_in": "r²SCAN+U (U = 3 eV on W)", "starting_structure": "a calculated one from the Alexandria database", "slab": {"atoms": 60, "thickness_A": 14.6, "surface_cell": {"a": 5.92, "b": 10.37, "gamma": 89.4}}}, "ground_state": {"method": "r²SCAN+U", "program": "dft", "energy_above_hull_meV_per_atom": 0, "magnetic_order": "antiferromagnetic"}, "notes_on_the_results": {"notes": ["Those differ slightly, which adds to the error of any difference between the runs, and can by itself fail a check.", "The slab, or the cell that it's set against, may not have kept the crystal's state of spins and orbitals, since the slab has under a quarter of that cell's gap. So its figures are unreliable, and none is given as a value.", "The remaining notes are on the crystal's structure and ground state.", "The lowest calculated mixture of competing phases rests on the fitted energy of W, with which that metal's compounds are usually off by 0.1 eV for each of its atoms, and seldom by over 0.3. Alloys and other metal-rich compounds of W are left out in r²SCAN+U, and one of them might lower the mixture."], "on_the_method": {"known_error": "None applies, since it gives no value."}}, "run_times": {"this_property": ["The learned potential PET-OMat, first guess at the structure, which DFT may not use (20 atoms): 10 s on 4 vCPUs (AMD EPYC).", "The learned potential PET-OMat, screening and relaxations of candidate slabs, 4 runs: from 83 s (at most 96 atoms, 1 face) to 10 min (at most 200 atoms, 3 faces) on 16 vCPUs (AMD EPYC), summing to 18 min.", "r²SCAN+U single point, 14 runs (spin-polarised): from 7 s (20 atoms, 40 k-points) to 5.4 min (60 atoms, 15 k-points, cell with vacuum) on 16 vCPUs, summing to 27 min.", "r²SCAN+U single point (100 atoms, 60 k-points, spin-polarised, cell with vacuum): 48 min on 32 vCPUs (Intel Xeon).", "r²SCAN+U relaxation in a fixed cell, 10 runs (spin-polarised): from 38 s (20 atoms, 48 k-points, 5 steps) to 29 min (100 atoms, 12 k-points, cell with vacuum, 9 steps) on 16 vCPUs, summing to 53 min.", "r²SCAN+U single point with band energies, 3 runs (spin-polarised): from 13 s (20 atoms, 24 k-points, bands at 1 k-point) to 14 min (100 atoms, 15 k-points, bands at 22 k-points, cell with vacuum) on 16 vCPUs (Intel Xeon), summing to 21 min.", "HSE06 single point with band energies, 2 runs (20 atoms, 24 k-points, bands at 3 k-points, spin-polarised): 72 to 93 s each on 16 vCPUs (Intel Xeon).", "PBEsol+U single point, 2 runs (20 atoms, 8 k-points, spin-polarised): 11 to 12 s each on 4 vCPUs (AMD EPYC).", "PBEsol+U search for the lowest filling of the orbitals (20 atoms, 8 k-points, spin-polarised, light settings): 83 s on 4 vCPUs (AMD EPYC).", "HSE06 single point (40 atoms, 9 k-points, spin-polarised, cell with vacuum): 2.0 h on 16 vCPUs (Intel Xeon).", "r²SCAN+U single point, with its SCF unconverged, 2 runs (100 atoms, 8 k-points, spin-polarised, cell with vacuum): 68 to 77 min each on 16 vCPUs (Intel Xeon).", "r²SCAN+U single point, out of memory (100 atoms, 8 k-points, spin-polarised, cell with vacuum): 10 s on 32 vCPUs (Intel Xeon).", "r²SCAN+U single point (100 atoms, 8 k-points, spin-polarised, cell with vacuum): 57 min on 16 vCPUs (Intel Xeon).", "Together these used 144 vCPU-hours.", "These runs were for 5 cuts of its faces together."]}}